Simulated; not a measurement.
{"formula": "Nd3Te4", "space_group": "I-43d", "property": "Bader charges", "method": {"name": "r²SCAN+rVV10, with Bader's analysis of the density", "program": "our DFT code", "known_error": "In our tests on ten compounds of lanthanides with 4f in the core, our DFT code's charge on the lanthanide was 0.03 to 0.08 e higher than VASP's, and no other element's differed by more."}, "notes": ["A Bader charge is not an oxidation state: in a salt it's usually smaller, and in an alloy it also counts how the atoms share the space.", "Our own script averages the atoms' charges, and gives any maximum of the density on a bond between two like atoms of a non-metal or metalloid to those atoms.", "Electrons between the atoms, as in an electride, count as an atom's unless the density has a maximum there.", "The values leave out spin–orbit coupling.", "The remaining notes are on the crystal's structure and ground state.", "Nd is calculated as trivalent, with its 4f electrons held in the core, so their moment and levels are left out. Its PAW file is pslibrary's, regenerated with an added f projector that was set by agreement with VASP.", "The ground state's values with spin–orbit coupling are our DFT code's without it, plus the changes that VASP finds in r²SCAN, since our DFT code can't add it with our PAW files that hold 4f electrons in the core."], "values": {"mean_charges_e": {"Nd": 1.64, "Te": -1.23}, "mean_basin_volumes_Å3": {"Nd": 21.3, "Te": 37.6}}, "structure": {"cell": {"a": 9.501}, "sites": [["Nd", "12a", 0.375, 0, 0.25], ["Te", "16c", 0.0743, 0.0743, 0.0743]], "relaxed_in": "r²SCAN+rVV10", "starting_structure": "a measured one from the Crystallography Open Database"}, "ground_state": {"method": "r²SCAN+rVV10", "program": "our DFT code", "energy_above_hull_meV_per_atom": 41, "magnetic_order_without_4f_moments": "none"}, "run_times": {"this_property": ["Our DFT code, r²SCAN+rVV10 single point with Bader charges (14 atoms, 6×6×6 k-mesh): 48 s on 4 vCPUs (AMD EPYC)."]}}